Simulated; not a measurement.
{"formula": "Ti2Nb8Mo", "space_group": "C2/m", "property": "Bader charges", "method": {"name": "r²SCAN, with Bader's analysis of the density", "program": "our DFT code", "known_error": "In our tests on over 100 crystals, our DFT code's and VASP's mean charges of an element differed by 0.01 e in the median, and by about 0.3 e at most, in perchlorates, where our DFT code's match a calculation with all the electrons."}, "notes": ["Sites are numbered by element in the order of the structure's list, and are given only where an element's atoms differ by 0.05 e or more.", "A Bader charge is not an oxidation state: in a salt it's usually smaller, and in an alloy it also counts how the atoms share the space.", "Our own script averages the atoms' charges, and gives any maximum of the density on a bond between two like atoms of a non-metal or metalloid to those atoms.", "Electrons between the atoms, as in an electride, count as an atom's unless the density has a maximum there."], "values": {"mean_charges_e": {"Ti": 0.88, "Nb": -0.13, "Mo": -0.73}, "charges_of_unlike_sites_e": {"Nb1": -0.09, "Nb2": -0.25, "Nb3": -0.27, "Nb4": 0.09}, "mean_basin_volumes_Å3": {"Ti": 12.3, "Nb": 18.7, "Mo": 19.4}}, "structure": {"cell": {"a": 15.482, "b": 4.617, "c": 5.41, "beta": 90.3}, "sites": [["Ti", "4i", 0.2739, 0, 0.3636], ["Nb", "4i", 0.0906, 0, 0.4414], ["Nb", "4i", 0.1792, 0, 0.8998], ["Nb", "4i", 0.3588, 0, 0.8278], ["Nb", "4i", 0.4572, 0, 0.2687], ["Mo", "2a", 0, 0, 0]], "relaxed_in": "r²SCAN", "starting_structure": "a calculated one from the Alexandria database"}, "ground_state": {"method": "r²SCAN", "program": "our DFT code", "energy_above_hull_meV_per_atom": 21, "magnetic_order": "none"}, "run_times": {"this_property": ["Our DFT code, r²SCAN single point with Bader charges (11 atoms, 480 k-points): 27 s on 16 vCPUs (AMD EPYC)."]}}